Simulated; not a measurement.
{"formula": "Ba3La3ScTe8", "space_group": "R-3m", "property": "Bader charges", "method": {"name": "r²SCAN+rVV10, with Bader's analysis of the density", "program": "our DFT code", "known_error": "In our tests on over 100 crystals, our DFT code's and VASP's mean charges of an element differed by 0.01 e in the median, and by about 0.3 e at most, in perchlorates, where our DFT code's match a calculation with all the electrons."}, "notes": ["Sites are numbered by element in the order of the structure's list, and are given only where an element's atoms differ by 0.05 e or more.", "A Bader charge is not an oxidation state: in a salt it's usually smaller, and in an alloy it also counts how the atoms share the space.", "Our own script averages the atoms' charges, and gives any maximum of the density on a bond between two like atoms of a non-metal or metalloid to those atoms.", "Electrons between the atoms, as in an electride, count as an atom's unless the density has a maximum there.", "The values leave out spin–orbit coupling."], "structure": {"cell": {"a": 9.199, "c": 23.971}, "sites": [["Ba", "9d", 0.5, 0, 0.5], ["La", "9e", 0.5, 0, 0], ["Sc", "3a", 0, 0, 0], ["Te", "6c", 0, 0, 0.2562], ["Te", "18h", 0.157, 0.843, 0.0717]], "relaxed_in": "r²SCAN+rVV10", "starting_structure": "a calculated one from the Alexandria database"}, "values": {"mean_charges_e": {"Ba": 1.34, "La": 1.66, "Sc": 1.7, "Te": -1.34}, "charges_of_unlike_sites_e": {"Te1": -1.4, "Te2": -1.31}, "mean_basin_volumes_Å3": {"Ba": 29.6, "La": 24.5, "Sc": 12.9, "Te": 50.0}}, "ground_state": {"method": "r²SCAN+rVV10", "program": "our DFT code", "energy_above_hull_meV_per_atom": 64, "magnetic_order": "none"}, "notes_on_the_results": {"notes": ["The remaining notes are on the crystal's structure and ground state.", "The ground state's Fermi level lies about 0.7 eV above a gap of about 1.3 eV, with 2 electrons between them for every 15 atoms."]}, "run_times": {"this_property": ["Our DFT code, r²SCAN+rVV10 single point with Bader charges (15 atoms, 196 k-points): 21 s on 16 vCPUs (AMD EPYC)."]}}